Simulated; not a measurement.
{"formula": "FeNb2O6", "space_group": "Pbcn", "property": "a calculation that gave no result", "of": {"calculation": "a search for hops corrected in HSE06", "settings": {"ion": "Fe", "by": "interstitial", "directions": 1}}, "method": {"name": "a search for hops corrected in HSE06, for the crystal as relaxed in r²SCAN+U (U = 2.5 eV on Fe)", "program": "dft"}, "notes": ["The remaining notes are on the crystal's structure and ground state.", "In our tests on oxides, the gap in r²SCAN with a U missed measured ones by 0.5 eV on average, and was about as often too wide as too narrow.", "r²SCAN+U can choose the wrong magnetic order, or give one to a crystal that really has none."], "caution": "Some of these results are doubtful; see the notes after them.", "structure": {"cell": {"a": 14.284, "b": 5.765, "c": 5.051}, "sites": [["Fe", "4c", 0, 0.168, 0.25], ["Nb", "8d", 0.1607, 0.3171, 0.7453], ["O", "8d", 0.0807, 0.1155, 0.8985], ["O", "8d", 0.0966, 0.3987, 0.4234], ["O", "8d", 0.2444, 0.3736, 0.0724]], "relaxed_in": "r²SCAN+U (U = 2.5 eV on Fe)", "starting_structure": "a measured one from the Crystallography Open Database"}, "ground_state": {"method": "r²SCAN+U", "program": "dft", "energy_above_hull_meV_per_atom": 0, "magnetic_order": "antiferromagnetic", "kind_of_order_is_decided_in_this_method": false}, "notes_on_the_results": {"notes": ["Those differ slightly, which adds to the error of any difference between the runs, and can by itself fail a check.", "No barrier is given for interstitial Fe, since in the supercell of one of the interstitial's forms, atoms over 4.5 Å from the interstitial ended with their orbitals filled otherwise than in the perfect crystal. The search ran in the learned potential PET-OMat, in a supercell of 72 atoms that repeats every 7.7 Å, with the crystal's lattice held. The interstitial is made by adding Fe²⁺, against a uniform background charge. The lattice is r²SCAN+U's, and HSE06's own could give another barrier. r²SCAN+U by the DFT code ran first, and put the saddle that seems to limit the path at 1.89 eV above one form of the interstitial, which needn't be the lowest in r²SCAN+U, with no correction for the cell's size. That isn't HSE06's value. As the potential relaxes it, without DFT, the interstitial can rest in several forms. Form A is at (0.00, 0.60, 0.25), with 6 O at 2.02 to 2.06 Å, 2 Nb at 2.60 Å and 3 Fe at 2.68 to 2.90 Å. Form B, which is 0.12 eV higher, is at (0.17, 0.11, 0.25), with 6 O at 2.00 to 2.04 Å, 4 Nb at 2.64 to 2.86 Å and 1 Fe at 2.63 Å. In HSE06, with the potential's correction for the cell's size, form A is the lowest, and form B is 0.18 eV higher. Energies are counted from the interstitial's lowest form, and the potential's values, with the same correction for the cell's size, are in brackets. Those values, all of the potential's other figures below and the lengths of the hops come from structures that the potential relaxed and DFT didn't. The interstitial's hop calculated in HSE06 is one from form A to form A, of 2.78 Å in the bc plane, with its saddle at 1.05 eV (1.28). The potential's own energies, on structures that it relaxed and DFT didn't, give 1.28 eV. Taken as they stand, DFT's give a path along c at 1.05 eV, which includes −0.01 eV for the cell's size, from structures that the potential relaxed and DFT didn't. That figure fails a check, so it may be far off, and doesn't count as a value. For such a defect a potential can be much farther from DFT than for a simple ion in a salt. In the supercell the potential has 1.30 eV for the saddle that limits its own easiest path, and on the same structures, with no atom moved, a second potential, MACE-MPA-0, has 1.01 eV.", "The remaining notes are on the crystal's structure and ground state.", "The magnetic order is undecided, since the lowest states are too close to rank with confidence.", "The gap depends on the order: in r²SCAN+U and on the same k-points, another state, with a net moment of 4.0 μB per formula unit, has a gap that is 0.11 eV narrower."]}, "run_times": {"this_calculation": ["HSE06 single point, 9 runs (spin-polarised): from 39 s (36 atoms, 4 k-points) to 4.9 min (73 atoms, 1 k-point, charged cell) on 16 vCPUs (AMD EPYC), summing to 28 min.", "r²SCAN+U single point, 6 runs (spin-polarised): from 10 s (36 atoms, 4 k-points) to 3.6 min (73 atoms, 1 k-point, charged cell) on 4 vCPUs, summing to 15 min.", "The learned potential PET-OMat, relaxations and nudged elastic bands for an interstitial's hops, then single points of the smaller cell in MACE-MPA-0 (73 atoms, at least 21 paths, minima and saddles relaxed again with 289 atoms): 1.8 h on 16 vCPUs (Intel Xeon).", "The learned potential PET-OMat, finite-difference Hessian to precondition DFT's steps, 3 runs (73 atoms): 50 to 58 s each on 4 vCPUs (AMD EPYC), summing to 2.8 min.", "r²SCAN+U single point, with its SCF unconverged, 11 runs (73 atoms, 1 k-point, spin-polarised, charged cell): 8.4 to 11 min each on 4 vCPUs, summing to 1.8 h.", "r²SCAN+U single point, 11 runs (73 atoms, 1 k-point, spin-polarised, charged cell): 4.8 to 8.1 min each on 16 vCPUs (AMD EPYC), summing to 70 min.", "Together these used 63 vCPU-hours."]}}